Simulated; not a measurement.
{"material": "amorphous SiO₂/largely crystalline HfO₂ with an oxide layer of 75% Ta and 25% Ba", "family": "dipole layers between amorphous silica and largely crystalline hafnia", "design": {"dopant": "Ta", "codopant": "Ba", "share": 25}, "added_cations_1e14_per_cm2": {"Ba": 1.81, "Ta": 5.44}, "method": "Learned potentials made this structure. NEP89 quenched the two films, and PET-MAD relaxed them, and then, with every mass set to 25 u, melted the middle of the stack at 5000 K, held it at 3200 K for 4.5 ps, cooled it to 1400 K in 9 ps and then to 100 K, and relaxed it. r²SCAN in our DFT code at 500 eV (PAW, Γ point, dipole correction) then relaxed it for up to 12 steps, towards 0.12 eV/Å. Atoms tagged 0 stayed where the potentials put them, and those tagged 2 moved as one body. The undoped stacks' and crystalline oxides' values were calculated beforehand in our DFT code, with the same PAW files. A threshold shift is the vacuum step of a blank, which is the same stack with a layer of HfO₂, less this stack's.", "check_against_measurements": {"summary": "This method missed its check against measured shifts twice. At first, against the stack with no layer, only three of La, Al, Y, Mg and Sc had the right sign, where four were asked. The blank was brought in after that, and Ti, Ta, Sr and three lanthanides were tried, the last with Y standing in for them in the melt. Differences between layers were then 0.32 V off (root mean square), where 0.25 was allowed and predicting no change gives 0.44. Against the blank, ten of the 11 shifts were too negative, and two of the three measured as positive weren't reproduced. The most negative shift was about twice the largest reported for it, and for the four new elements with negative measured shifts, differences were no better than predicting none. So the check supports a large change's direction, and not its size. Most measured doses are unknown, and two values are inferred from abstracts. The other elements, and the gap, thickness and energy, are unchecked.", "properties": {"threshold shift": {"bar": "missed, with differences between layers 0.32 V off, where 0.25 was allowed and predicting no change gives 0.44, and two of three measured positive shifts not reproduced", "least_change_taken_as_resolved": "0.75 V"}}}, "limits": "There is no silicon channel, gate metal or fixed charge, and the layer was put at the interface by hand. The potentials have no explicit long-range electrostatics. PET-MAD's energies favour large dipoles more than r²SCAN's do, so it probably exaggerates differences between layers. The slab's free faces can set its gap. The melt's height is fixed by an assumed volume for each oxide, which the added thickness mostly repeats.", "zero_of_the_shifts": "The blank only adds HfO₂ to HfO₂, which should shift nothing, yet its vacuum step lies 0.26 ± 0.05 V from that of the stack with no layer, for an unknown cause. So the zero of these shifts is unsure by about that much, and those from the blank were mostly more negative than the measured ones.", "cells": 127, "threshold_shift_V": {"mean": -0.51, "standard_error": 0.082}, "added_thickness_angstrom": {"mean": 3.26, "standard_error": 0.023}, "slab_gap_r2SCAN_plus_HSE06_opening_eV": {"mean": 4.657, "standard_error": 0.06}, "energy_per_cation_from_crystalline_oxide_eV": {"mean": -0.461, "standard_error": 0.031}, "single_cells_shifts_V": [0.98, -1.5, -0.49, -0.13, -1.59, 0.25, -0.01, -0.54, -1.75, -0.05, -0.57, -0.06, -0.48, 1.08, -0.02, 0.44, -0.62, 0.55, 0.19, -0.66, -0.44, 0.29, -0.99, 0.92, 0.95, 0.58, -1.38, -0.99, -1.94, -2.31, -1.02, -0.86, 0.63, -1.0, -0.19, -0.91, -0.58, -1.85, -1.14, -0.44, -0.08, -1.58, -0.58, -0.75, -0.28, -1.07, 0.11, -2.76, -0.4, 0.53, -0.44, -0.51, -0.53, 0.8, -0.91, -3.88, -1.04, 1.35, -1.47, 0.23, -1.49, -0.27, -0.74, -0.81, -1.99, -0.15, 0.32, -1.57, 0.11, -0.29, 0.09, 0.02, -2.06, 0.37, -0.7, -0.89, -1.58, -1.74, 0.27, -0.52, -1.6, -1.08, -1.1, -0.17, -0.4, -0.28, 0.85, -1.46, -2.2, 0.75, 0.01, -1.38, 0.36, 0.29, 0.57, -0.72, -0.7, -0.42, -0.56, -0.86, -1.8, -0.21, -0.08, -0.23, -0.38, -0.88, -0.87, -0.85, -1.33, -0.35, -0.09, -0.51, -2.55, 0.99, 0.95, 0.57, -2.21, -0.26, 0.7, 0.13, 1.35, 0.68, 0.18, -2.08, -0.6, -0.29, -0.09], "report": "Means over 127 cells, each ± its standard error. Of its oxygens, 40% also bind Si and 41% Hf. Its depths have a standard deviation of 1.6 Å.\nTa: effective coordination number 4.9, with Ta–O bonds of 1.93 Å. Of its oxygens, 22% also bind Si and 57% Hf. Its depths have a standard deviation of 1.8 Å.\nAgainst the stack with no layer, Si–O–Si bridges change by +0.2 ± 0.2 a cell, and oxygens on just one Si by −0.2 ± 0.3. Against the blank, whose HfO₂ itself opens about two bridges, they change by +2.2 ± 0.2 and −4.3 ± 0.3.\nThickness added to the stack with no layer: +3.26 ± 0.02 Å. The melt was held 3.18 Å taller, by an assumed 43.9 Å³ for each added cation with its oxygen, so this thickness mostly repeats an input.\nGap of the whole slab: 4.66 ± 0.06 eV, against 5.09 in the blank. It is r²SCAN's mean of 3.60 eV, plus the 1.06 eV that HSE06 adds in 4 of the cells.\nIn r²SCAN the highest filled state lies 95% on O, with 27% in the two unmelted outer layers. In r²SCAN the lowest empty state lies 48% on Ta, 39% on O, 10% on Hf, with 11% in the two unmelted outer layers. A state's shares are as our DFT code divides it among the atoms, and another division would give other shares.\nEnergy to take in a cation from BaO (space group 225, relaxed in r²SCAN in VASP) and Ta₂O₅ (space group 15, relaxed in r²SCAN in VASP): −0.46 ± 0.03 eV. It includes what the fast quench leaves in the glass.\nr²SCAN's root mean square force on the melted atoms was 0.22 eV/Å before it relaxed them. The largest force left in a cell has a median of 0.10 eV/Å, and is at most 3.77.", "run_times": ["melt and quench of 2 cells with the learned potential PET-MAD, 64 runs (169 atoms): 2,035 to 5,130 s each on 4 vCPUs (AMD EPYC, Intel Xeon).", "r²SCAN relaxation in our DFT code, 128 runs (169 atoms): 124 to 1,449 s each on 16 vCPUs (AMD EPYC, Intel Xeon).", "HSE06 single point in our DFT code, 4 runs (169 atoms): 440 to 736 s each on 16 vCPUs (AMD EPYC, Intel Xeon)."]}